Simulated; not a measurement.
{"material": "amorphous B₁O₀.₆N₀.₆ on GaN", "family": "amorphous insulators on GaN and silicon carbide", "design": {"channel": "GaN", "host": "B", "guest": null, "share": 0.2, "nitrogen": 0.5}, "what": "one periodic stack of amorphous B₁O₀.₆N₀.₆ and GaN(0001), with two interfaces", "formula": "Ga120B69H18N165O45", "method": "Quenched from the melt with the learned potential PET-MAD, and partly relaxed in r²SCAN with the channel's inner planes held. The barriers use this stack's line-up, HSE06 edges for the channel, and dielectric-dependent PBE0 edges for the vibrating glass. The channel is two mirrored halves, whose backs are capped with hydrogen and face each other across a gap.", "check_against_measurements": {"summary": "Barriers for holes were compared with 18 photoemission values from three groups, mostly of simple oxides on GaN. A change of insulator within one group's values was 0.63 eV off, against 1.03 eV for predicting no change, but among the metal oxides alone it was hardly better than predicting no change. Barriers for electrons failed the same check (1.6 eV off, no better than no change), and oxynitrides, the interface's own dipole and the other properties are unchecked.", "properties": {"barrier for holes": {"bar": "missed, with an error in a change of 0.63 eV, where 0.5 was allowed and predicting no change gives 1.03", "least_change_taken_as_resolved": "0.65 eV"}}, "failed": {"barrier for electrons": "an error in a change of 1.63 eV, against a bar of 0.50 and 1.60 for predicting no change"}}, "known_limit": "Against 12 measured cases on GaN and SiC, ten of this method's conduction edges were within about 0.8 eV, as often high as low. MgO's was about 3 eV too low, and that of an oxide of Al and Ti 1.5 eV too high. So a change in the barrier for electrons between insulators was no better than predicting none.", "caveats": ["By our own rule, a cell is partly crystallised if its cations' strongest Bragg peak is over half a perfect crystal's. Glassy ones have 0.15 to 0.4 of it, and some lie between.", "The hybrid's gaps of these glasses can miss those of real films by about 2 eV either way. Silica's is 9.9 eV against a measured 8.9 (Afanas'ev and Stesmans, 2000), and MgO's barriers on GaN are 2.3 eV for holes and 0.1 for electrons, against a measured 1.2 and 2.8 (Supardan and colleagues, 2019)."], "quench_ps": 13.8, "partly_crystallised": false, "strongest_bragg_peak_of_the_cations": 0.113, "barriers_ev": {"electrons": null, "holes": null}, "r2scan_gap_at_one_k_point_ev": 0.08, "largest_force_left_ev_angstrom": 0.071, "structure_from_learned_potential": {"lattice_angstrom": [[9.567, 5.524, 0.0], [-9.567, 5.524, 0.0], [0.0, 0.0, 48.112]], "sites_fractional": [["Ga", 0.001, 0.4969, 0.5852], ["Ga", 0.1568, 0.8188, 0.5813], ["Ga", 0.0004, 0.0079, 0.5812], ["Ga", 0.1689, 0.337, 0.5847], ["Ga", 0.3403, 0.667, 0.5824], ["Ga", 0.3374, 0.17, 0.5857], ["Ga", 0.4989, 0.4978, 0.5806], ["Ga", 0.6797, 0.8326, 0.5859], ["Ga", 0.4982, 0.9971, 0.5821], ["Ga", 0.6634, 0.3326, 0.5805], ["Ga", 0.8339, 0.6695, 0.5781], ["Ga", 0.8195, 0.1534, 0.5824], ["N", 0.169, 0.6576, 0.57], ["N", 0.3268, 0.9942, 0.5719], ["N", 0.1736, 0.1725, 0.5709], ["N", 0.3338, 0.5008, 0.568], ["N", 0.508, 0.8335, 0.5717], ["N", 0.4979, 0.3312, 0.5686], ["N", 0.6662, 0.6632, 0.5677], ["N", 0.8312, 0.9972, 0.5684], ["N", 0.6605, 0.1658, 0.5687], ["N", 0.8377, 0.5008, 0.5715], ["N", 1.0, 0.8379, 0.5692], ["N", 0.9924, 0.3258, 0.5721], ["Ga", 0.1674, 0.6646, 0.5288], ["Ga", 0.333, 0.0006, 0.5297], ["Ga", 0.169, 0.1688, 0.5297], ["Ga", 0.3331, 0.4999, 0.5283], ["Ga", 0.5019, 0.8331, 0.5297], ["Ga", 0.4988, 0.3329, 0.5285], ["Ga", 0.6654, 0.6666, 0.5279], ["Ga", 0.8323, 0.999, 0.5285], ["Ga", 0.6662, 0.1663, 0.5283], ["Ga", 0.8343, 0.4994, 0.5287], ["Ga", 0.0005, 0.8352, 0.5281], ["Ga", 0.9995, 0.3319, 0.53], ["N", 0.0, 0.5, 0.5159], ["N", 0.1667, 0.8333, 0.5159], ["N", 0.0, 0.0, 0.5159], ["N", 0.1667, 0.3333, 0.5159], ["N", 0.3333, 0.6667, 0.5159], ["N", 0.3333, 0.1667, 0.5159], ["N", 0.5, 0.5, 0.5159], ["N", 0.6667, 0.8333, 0.5159], ["N", 0.5, 0.0, 0.5159], ["N", 0.6667, 0.3333, 0.5159], ["N", 0.8333, 0.6667, 0.5159], ["N", 0.8333, 0.1667, 0.5159], ["Ga", 0.0, 0.5, 0.4752], ["Ga", 0.1667, 0.8333, 0.4752], ["Ga", 0.0, 0.0, 0.4752], ["Ga", 0.1667, 0.3333, 0.4752], ["Ga", 0.3333, 0.6667, 0.4752], ["Ga", 0.3333, 0.1667, 0.4752], ["Ga", 0.5, 0.5, 0.4752], ["Ga", 0.6667, 0.8333, 0.4752], ["Ga", 0.5, 0.0, 0.4752], ["Ga", 0.6667, 0.3333, 0.4752], ["Ga", 0.8333, 0.6667, 0.4752], ["Ga", 0.8333, 0.1667, 0.4752], ["N", 0.1667, 0.6667, 0.4619], ["N", 0.3333, 1.0, 0.4619], ["N", 0.1667, 0.1667, 0.4619], ["N", 0.3333, 0.5, 0.4619], ["N", 0.5, 0.8333, 0.4619], ["N", 0.5, 0.3333, 0.4619], ["N", 0.6667, 0.6667, 0.4619], ["N", 0.8333, 1.0, 0.4619], ["N", 0.6667, 0.1667, 0.4619], ["N", 0.8333, 0.5, 0.4619], ["N", 0.0, 0.8333, 0.4619], ["N", 1.0, 0.3333, 0.4619], ["Ga", 0.1667, 0.6667, 0.4212], ["Ga", 0.3333, 1.0, 0.4212], ["Ga", 0.1667, 0.1667, 0.4212], ["Ga", 0.3333, 0.5, 0.4212], ["Ga", 0.5, 0.8333, 0.4212], ["Ga", 0.5, 0.3333, 0.4212], ["Ga", 0.6667, 0.6667, 0.4212], ["Ga", 0.8333, 1.0, 0.4212], ["Ga", 0.6667, 0.1667, 0.4212], ["Ga", 0.8333, 0.5, 0.4212], ["Ga", 0.0, 0.8333, 0.4212], ["Ga", 1.0, 0.3333, 0.4212], ["N", 0.0, 0.5, 0.4079], ["N", 0.1667, 0.8333, 0.4079], ["N", 0.0, 0.0, 0.4079], ["N", 0.1667, 0.3333, 0.4079], ["N", 0.3333, 0.6667, 0.4079], ["N", 0.3333, 0.1667, 0.4079], ["N", 0.5, 0.5, 0.4079], ["N", 0.6667, 0.8333, 0.4079], ["N", 0.5, 0.0, 0.4079], ["N", 0.6667, 0.3333, 0.4079], ["N", 0.8333, 0.6667, 0.4079], ["N", 0.8333, 0.1667, 0.4079], ["Ga", 0.0, 0.5, 0.3672], ["Ga", 0.1667, 0.8333, 0.3672], ["Ga", 0.0, 0.0, 0.3672], ["Ga", 0.1667, 0.3333, 0.3672], ["Ga", 0.3333, 0.6667, 0.3672], ["Ga", 0.3333, 0.1667, 0.3672], ["Ga", 0.5, 0.5, 0.3672], ["Ga", 0.6667, 0.8333, 0.3672], ["Ga", 0.5, 0.0, 0.3672], ["Ga", 0.6667, 0.3333, 0.3672], ["Ga", 0.8333, 0.6667, 0.3672], ["Ga", 0.8333, 0.1667, 0.3672], ["N", 0.1667, 0.6667, 0.3539], ["N", 0.3333, 1.0, 0.3539], ["N", 0.1667, 0.1667, 0.3539], ["N", 0.3333, 0.5, 0.3539], ["N", 0.5, 0.8333, 0.3539], ["N", 0.5, 0.3333, 0.3539], ["N", 0.6667, 0.6667, 0.3539], ["N", 0.8333, 1.0, 0.3539], ["N", 0.6667, 0.1667, 0.3539], ["N", 0.8333, 0.5, 0.3539], ["N", 0.0, 0.8333, 0.3539], ["N", 1.0, 0.3333, 0.3539], ["H", 0.3333, 1.0, 0.3327], ["H", 0.1667, 0.1667, 0.3327], ["H", 0.3333, 0.5, 0.3327], ["H", 0.5, 0.8333, 0.3327], ["H", 0.6667, 0.6667, 0.3327], ["H", 0.6667, 0.1667, 0.3327], ["H", 0.8333, 0.5, 0.3327], ["H", 0.0, 0.8333, 0.3327], ["H", 1.0, 0.3333, 0.3327], ["Ga", 0.0024, 0.5147, 0.9989], ["Ga", 0.1445, 0.8052, 0.9971], ["Ga", 0.9959, 0.0055, 0.0002], ["Ga", 0.1661, 0.3338, 0.0004], ["Ga", 0.3341, 0.6639, 0.0017], ["Ga", 0.3285, 0.1619, 0.002], ["Ga", 0.5061, 0.5017, 0.0054], ["Ga", 0.6744, 0.8325, 0.0008], ["Ga", 0.4943, 0.999, 0.0006], ["Ga", 0.6684, 0.3324, 0.995], ["Ga", 0.8266, 0.6603, 0.0037], ["Ga", 0.8336, 0.168, 0.0075], ["N", 0.1733, 0.6648, 0.016], ["N", 0.3181, 0.988, 0.011], ["N", 0.1665, 0.1662, 0.014], ["N", 0.3351, 0.4963, 0.0141], ["N", 0.5049, 0.8357, 0.0116], ["N", 0.5002, 0.328, 0.0111], ["N", 0.6639, 0.6683, 0.0174], ["N", 0.8304, 0.0013, 0.0159], ["N", 0.6662, 0.1698, 0.0131], ["N", 0.8272, 0.4932, 0.0139], ["N", 0.9938, 0.8346, 0.0121], ["N", 0.0002, 0.3402, 0.0118], ["Ga", 0.1675, 0.667, 0.055], ["Ga", 0.3299, 0.9966, 0.0534], ["Ga", 0.1663, 0.1663, 0.0545], ["Ga", 0.333, 0.5, 0.0548], ["Ga", 0.501, 0.8336, 0.0535], ["Ga", 0.5012, 0.3321, 0.0541], ["Ga", 0.6671, 0.6679, 0.0565], ["Ga", 0.8329, 0.9985, 0.0558], ["Ga", 0.6655, 0.168, 0.0545], ["Ga", 0.8325, 0.498, 0.054], ["Ga", 0.0004, 0.8341, 0.0536], ["Ga", 0.002, 0.3369, 0.0543], ["N", 0.0, 0.5, 0.0673], ["N", 0.1667, 0.8333, 0.0673], ["N", 0.0, 0.0, 0.0673], ["N", 0.1667, 0.3333, 0.0673], ["N", 0.3333, 0.6667, 0.0673], ["N", 0.3333, 0.1667, 0.0673], ["N", 0.5, 0.5, 0.0673], ["N", 0.6667, 0.8333, 0.0673], ["N", 0.5, 0.0, 0.0673], ["N", 0.6667, 0.3333, 0.0673], ["N", 0.8333, 0.6667, 0.0673], ["N", 0.8333, 0.1667, 0.0673], ["Ga", 0.0, 0.5, 0.108], ["Ga", 0.1667, 0.8333, 0.108], ["Ga", 0.0, 0.0, 0.108], ["Ga", 0.1667, 0.3333, 0.108], ["Ga", 0.3333, 0.6667, 0.108], ["Ga", 0.3333, 0.1667, 0.108], ["Ga", 0.5, 0.5, 0.108], ["Ga", 0.6667, 0.8333, 0.108], ["Ga", 0.5, 0.0, 0.108], ["Ga", 0.6667, 0.3333, 0.108], ["Ga", 0.8333, 0.6667, 0.108], ["Ga", 0.8333, 0.1667, 0.108], ["N", 0.1667, 0.6667, 0.1213], ["N", 0.3333, 1.0, 0.1213], ["N", 0.1667, 0.1667, 0.1213], ["N", 0.3333, 0.5, 0.1213], ["N", 0.5, 0.8333, 0.1213], ["N", 0.5, 0.3333, 0.1213], ["N", 0.6667, 0.6667, 0.1213], ["N", 0.8333, 1.0, 0.1213], ["N", 0.6667, 0.1667, 0.1213], ["N", 0.8333, 0.5, 0.1213], ["N", 0.0, 0.8333, 0.1213], ["N", 1.0, 0.3333, 0.1213], ["Ga", 0.1667, 0.6667, 0.1619], ["Ga", 0.3333, 1.0, 0.1619], ["Ga", 0.1667, 0.1667, 0.1619], ["Ga", 0.3333, 0.5, 0.1619], ["Ga", 0.5, 0.8333, 0.1619], ["Ga", 0.5, 0.3333, 0.1619], ["Ga", 0.6667, 0.6667, 0.1619], ["Ga", 0.8333, 1.0, 0.1619], ["Ga", 0.6667, 0.1667, 0.1619], ["Ga", 0.8333, 0.5, 0.1619], ["Ga", 0.0, 0.8333, 0.1619], ["Ga", 1.0, 0.3333, 0.1619], ["N", 0.0, 0.5, 0.1752], ["N", 0.1667, 0.8333, 0.1752], ["N", 0.0, 0.0, 0.1752], ["N", 0.1667, 0.3333, 0.1752], ["N", 0.3333, 0.6667, 0.1752], ["N", 0.3333, 0.1667, 0.1752], ["N", 0.5, 0.5, 0.1752], ["N", 0.6667, 0.8333, 0.1752], ["N", 0.5, 0.0, 0.1752], ["N", 0.6667, 0.3333, 0.1752], ["N", 0.8333, 0.6667, 0.1752], ["N", 0.8333, 0.1667, 0.1752], ["Ga", 0.0, 0.5, 0.2159], ["Ga", 0.1667, 0.8333, 0.2159], ["Ga", 0.0, 0.0, 0.2159], ["Ga", 0.1667, 0.3333, 0.2159], ["Ga", 0.3333, 0.6667, 0.2159], ["Ga", 0.3333, 0.1667, 0.2159], ["Ga", 0.5, 0.5, 0.2159], ["Ga", 0.6667, 0.8333, 0.2159], ["Ga", 0.5, 0.0, 0.2159], ["Ga", 0.6667, 0.3333, 0.2159], ["Ga", 0.8333, 0.6667, 0.2159], ["Ga", 0.8333, 0.1667, 0.2159], ["N", 0.1667, 0.6667, 0.2292], ["N", 0.3333, 1.0, 0.2292], ["N", 0.1667, 0.1667, 0.2292], ["N", 0.3333, 0.5, 0.2292], ["N", 0.5, 0.8333, 0.2292], ["N", 0.5, 0.3333, 0.2292], ["N", 0.6667, 0.6667, 0.2292], ["N", 0.8333, 1.0, 0.2292], ["N", 0.6667, 0.1667, 0.2292], ["N", 0.8333, 0.5, 0.2292], ["N", 0.0, 0.8333, 0.2292], ["N", 1.0, 0.3333, 0.2292], ["H", 0.3333, 1.0, 0.2504], ["H", 0.1667, 0.1667, 0.2504], ["H", 0.3333, 0.5, 0.2504], ["H", 0.5, 0.8333, 0.2504], ["H", 0.6667, 0.6667, 0.2504], ["H", 0.6667, 0.1667, 0.2504], ["H", 0.8333, 0.5, 0.2504], ["H", 0.0, 0.8333, 0.2504], ["H", 1.0, 0.3333, 0.2504], ["N", 0.1337, 0.047, 0.7081], ["O", 0.3861, 0.8513, 0.8504], ["O", 0.4718, 0.5379, 0.8049], ["B", 0.1334, 0.4613, 0.6367], ["N", 0.19, 0.5548, 0.6596], ["B", 0.6155, 0.0315, 0.6335], ["O", 0.595, 0.6691, 0.8456], ["N", 0.8503, 0.4812, 0.6629], ["O", 0.0367, 0.3864, 0.8951], ["B", 0.682, 0.6334, 0.9006], ["B", 0.3011, 0.3336, 0.7624], ["O", 0.8096, 0.4496, 0.7136], ["N", 0.0288, 0.6481, 0.9707], ["B", 0.4604, 0.2763, 0.735], ["O", 0.4364, 0.9323, 0.749], ["B", 0.2086, 0.9022, 0.9186], ["O", 0.5494, 0.9261, 0.9401], ["N", 0.491, 0.5224, 0.6203], ["O", 0.821, 0.9456, 0.9226], ["B", 0.2793, 0.5244, 0.8535], ["N", 0.5151, 0.3786, 0.7119], ["O", 0.4659, 0.6944, 0.9242], ["O", 0.053, 0.7066, 0.6137], ["B", 0.7297, 0.493, 0.6559], ["N", 0.6766, 0.1999, 0.701], ["N", 0.1675, 0.3123, 0.9616], ["N", 0.3456, 0.2215, 0.6765], ["O", 0.5134, 0.0828, 0.9667], ["B", 0.8296, 0.7557, 0.6355], ["B", 0.2249, 0.9382, 0.8068], ["B", 0.4925, 0.1289, 0.8059], ["B", 0.488, 0.8289, 0.9198], ["N", 0.9106, 0.1159, 0.8816], ["B", 0.7037, 0.7812, 0.8593], ["N", 0.4736, 0.0941, 0.873], ["B", 0.9069, 0.2627, 0.7577], ["B", 0.1396, 0.5233, 0.688], ["N", 0.1199, 0.8537, 0.8961], ["N", 0.4468, 0.2653, 0.905], ["N", 0.5616, 0.1417, 0.7793], ["O", 0.2303, 0.902, 0.6358], ["N", 0.4797, 0.1585, 0.7328], ["B", 0.9102, 0.3669, 0.8084], ["N", 0.2169, 0.4231, 0.6205], ["O", 0.4715, 0.9773, 0.6244], ["B", 0.7465, 0.5274, 0.7746], ["B", 0.5343, 0.5116, 0.714], ["O", 0.3821, 0.6678, 0.6248], ["N", 0.7311, 0.6231, 0.9288], ["N", 0.7233, 0.7731, 0.6204], ["N", 0.7646, 0.8623, 0.7559], ["B", 0.0447, 0.9488, 0.7235], ["B", 0.0022, 0.25, 0.8968], ["N", 0.9324, 0.2817, 0.7906], ["B", 0.9115, 0.0596, 0.9083], ["B", 0.8652, 0.0649, 0.8542], ["O", 0.4111, 0.4874, 0.9492], ["B", 0.0201, 0.7829, 0.8281], ["B", 0.4777, 0.323, 0.6838], ["B", 0.847, 0.9437, 0.9504], ["O", 0.637, 0.0551, 0.6612], ["N", 0.3869, 0.2133, 0.6249], ["N", 0.7819, 0.645, 0.7635], ["B", 0.6809, 0.2733, 0.7707], ["O", 0.2368, 0.3504, 0.7401], ["N", 0.7763, 0.918, 0.8447], ["O", 0.1963, 0.4712, 0.7062], ["O", 0.6477, 0.3289, 0.619], ["B", 0.365, 0.1888, 0.9291], ["O", 0.5105, 0.7738, 0.7597], ["B", 0.4838, 0.0689, 0.7549], ["B", 0.6319, 0.7963, 0.7713], ["O", 0.4325, 0.0027, 0.6949], ["B", 0.7053, 0.5071, 0.9483], ["B", 0.9002, 0.1597, 0.8072], ["N", 0.9577, 0.7406, 0.8526], ["O", 0.0363, 0.5475, 0.6977], ["O", 0.0244, 0.3654, 0.7417], ["B", 0.8334, 0.0086, 0.7658], ["B", 0.3716, 0.759, 0.8716], ["B", 0.7592, 0.3134, 0.7223], ["B", 0.3659, 0.5298, 0.6232], ["N", 0.8364, 0.0225, 0.7959], ["N", 0.778, 0.28, 0.7498], ["O", 0.2641, 0.3445, 0.789], ["B", 0.0394, 0.7977, 0.875], ["N", 0.7469, 0.8187, 0.9652], ["B", 0.3049, 0.3527, 0.9533], ["B", 0.5295, 0.2993, 0.6324], ["B", 0.1985, 0.1139, 0.6839], ["N", 0.5474, 0.6323, 0.7138], ["N", 0.0259, 0.1828, 0.9207], ["B", 0.3961, 0.6088, 0.9461], ["B", 0.7435, 0.3124, 0.9343], ["O", 0.8794, 0.1218, 0.7496], ["B", 0.7543, 0.9058, 0.8144], ["B", 0.5791, 0.0605, 0.9455], ["B", 0.3433, 0.6737, 0.6562], ["O", 0.6852, 0.5745, 0.9724], ["B", 0.7203, 0.6923, 0.9535], ["O", 0.5728, 0.5133, 0.8911], ["O", 0.5768, 0.3689, 0.6605], ["B", 0.5659, 0.6598, 0.8176], ["O", 0.3388, 0.2412, 0.9531], ["B", 0.2955, 0.1813, 0.648], ["N", 0.1504, 0.094, 0.655], ["N", 0.6445, 0.7814, 0.8013], ["B", 0.7136, 0.3552, 0.8153], ["O", 0.3253, 0.6414, 0.9641], ["O", 0.989, 0.4207, 0.6277], ["B", 0.4171, 0.8735, 0.6897], ["N", 0.2666, 0.4386, 0.8347], ["O", 0.914, 0.1723, 0.8353], ["N", 0.361, 0.8151, 0.6632], ["O", 0.4414, 0.6507, 0.6717], ["O", 0.6073, 0.3493, 0.8678], ["O", 0.9908, 0.0498, 0.6177], ["N", 0.0904, 0.8366, 0.8048], ["B", 0.0348, 0.9995, 0.6382], ["N", 0.967, 0.0548, 0.964], ["B", 0.627, 0.6287, 0.6293], ["B", 0.9005, 0.4986, 0.6918], ["O", 0.7339, 0.7554, 0.8857], ["B", 0.5437, 0.3799, 0.8888], ["N", 0.6981, 0.3971, 0.786], ["O", 0.2979, 0.617, 0.8725], ["B", 0.5579, 0.2208, 0.8554], ["B", 0.4809, 0.6921, 0.6987], ["N", 0.4471, 0.8571, 0.8934], ["B", 0.4709, 0.8358, 0.7396], ["B", 0.8316, 0.7805, 0.7533], ["N", 0.3524, 0.036, 0.8095], ["N", 0.5894, 0.2296, 0.8266], ["O", 0.4026, 0.2979, 0.7581], ["O", 0.1962, 0.8186, 0.941], ["N", 0.3244, 0.0483, 0.9197], ["N", 0.8534, 0.4173, 0.8251], ["N", 0.4556, 0.8011, 0.7103], ["B", 0.0555, 0.1853, 0.9495], ["B", 0.7249, 0.1742, 0.6754], ["N", 0.9787, 0.8457, 0.6406], ["O", 0.0829, 0.5827, 0.9235], ["N", 0.7314, 0.6099, 0.6452], ["B", 0.1466, 0.3936, 0.7308], ["B", 0.0837, 0.8092, 0.6325], ["B", 0.4154, 0.1255, 0.8967], ["B", 0.9909, 0.4567, 0.9123], ["B", 0.446, 0.9526, 0.8717], ["B", 0.3484, 0.897, 0.6419], ["O", 0.6881, 0.1698, 0.9316], ["O", 0.9634, 0.8464, 0.7392], ["O", 0.8516, 0.2626, 0.6621], ["O", 0.8497, 0.3942, 0.9167], ["B", 0.0963, 0.6761, 0.9445], ["N", 0.6976, 0.3789, 0.9544], ["B", 0.5294, 0.1178, 0.7083], ["B", 0.3344, 0.4372, 0.8098], ["B", 0.8925, 0.3888, 0.6499], ["O", 0.7104, 0.057, 0.6143]]}, "structure_after_r2scan": {"lattice_angstrom": [[9.567, 5.524, 0.0], [-9.567, 5.524, 0.0], [0.0, 0.0, 48.112]], "sites_fractional": [["Ga", 0.9931, 0.4994, 0.5864], ["Ga", 0.1722, 0.8337, 0.5814], ["Ga", 0.0004, 0.0062, 0.5818], ["Ga", 0.1658, 0.3359, 0.5842], ["Ga", 0.3367, 0.6657, 0.5828], ["Ga", 0.3393, 0.1714, 0.5852], ["Ga", 0.499, 0.5002, 0.5816], ["Ga", 0.6767, 0.8292, 0.5871], ["Ga", 0.5076, 0.9976, 0.5822], ["Ga", 0.6614, 0.3323, 0.5798], ["Ga", 0.8442, 0.6636, 0.5811], ["Ga", 0.8188, 0.1561, 0.5822], ["N", 0.1667, 0.6624, 0.5713], ["N", 0.3381, 0.0016, 0.5706], ["N", 0.1725, 0.1715, 0.5707], ["N", 0.3329, 0.501, 0.568], ["N", 0.5063, 0.8291, 0.571], ["N", 0.4968, 0.3339, 0.5684], ["N", 0.6743, 0.6633, 0.5696], ["N", 0.8298, 0.9971, 0.5695], ["N", 0.6631, 0.1686, 0.5676], ["N", 0.8323, 0.4933, 0.5685], ["N", 0.0064, 0.8391, 0.5699], ["N", 0.992, 0.3283, 0.5718], ["Ga", 0.1665, 0.6648, 0.5296], ["Ga", 0.3346, 0.0016, 0.5295], ["Ga", 0.1688, 0.1686, 0.5299], ["Ga", 0.3332, 0.4999, 0.5286], ["Ga", 0.5016, 0.8322, 0.5299], ["Ga", 0.4988, 0.3335, 0.5286], ["Ga", 0.6672, 0.6664, 0.5294], ["Ga", 0.8317, 0.9988, 0.5292], ["Ga", 0.6665, 0.167, 0.528], ["Ga", 0.8337, 0.4989, 0.5285], ["Ga", 0.0007, 0.8346, 0.5289], ["Ga", 0.999, 0.3328, 0.5303], ["N", 0.0, 0.5, 0.5159], ["N", 0.1667, 0.8333, 0.5159], ["N", 0.0, 0.0, 0.5159], ["N", 0.1667, 0.3333, 0.5159], ["N", 0.3333, 0.6667, 0.5159], ["N", 0.3333, 0.1667, 0.5159], ["N", 0.5, 0.5, 0.5159], ["N", 0.6667, 0.8333, 0.5159], ["N", 0.5, 0.0, 0.5159], ["N", 0.6667, 0.3333, 0.5159], ["N", 0.8333, 0.6667, 0.5159], ["N", 0.8333, 0.1667, 0.5159], ["Ga", 0.0, 0.5, 0.4752], ["Ga", 0.1667, 0.8333, 0.4752], ["Ga", 0.0, 0.0, 0.4752], ["Ga", 0.1667, 0.3333, 0.4752], ["Ga", 0.3333, 0.6667, 0.4752], ["Ga", 0.3333, 0.1667, 0.4752], ["Ga", 0.5, 0.5, 0.4752], ["Ga", 0.6667, 0.8333, 0.4752], ["Ga", 0.5, 0.0, 0.4752], ["Ga", 0.6667, 0.3333, 0.4752], ["Ga", 0.8333, 0.6667, 0.4752], ["Ga", 0.8333, 0.1667, 0.4752], ["N", 0.1667, 0.6667, 0.4619], ["N", 0.3333, 1.0, 0.4619], ["N", 0.1667, 0.1667, 0.4619], ["N", 0.3333, 0.5, 0.4619], ["N", 0.5, 0.8333, 0.4619], ["N", 0.5, 0.3333, 0.4619], ["N", 0.6667, 0.6667, 0.4619], ["N", 0.8333, 1.0, 0.4619], ["N", 0.6667, 0.1667, 0.4619], ["N", 0.8333, 0.5, 0.4619], ["N", 0.0, 0.8333, 0.4619], ["N", 1.0, 0.3333, 0.4619], ["Ga", 0.1667, 0.6667, 0.4212], ["Ga", 0.3333, 1.0, 0.4212], ["Ga", 0.1667, 0.1667, 0.4212], ["Ga", 0.3333, 0.5, 0.4212], ["Ga", 0.5, 0.8333, 0.4212], ["Ga", 0.5, 0.3333, 0.4212], ["Ga", 0.6667, 0.6667, 0.4212], ["Ga", 0.8333, 1.0, 0.4212], ["Ga", 0.6667, 0.1667, 0.4212], ["Ga", 0.8333, 0.5, 0.4212], ["Ga", 0.0, 0.8333, 0.4212], ["Ga", 1.0, 0.3333, 0.4212], ["N", 0.0, 0.5, 0.4079], ["N", 0.1667, 0.8333, 0.4079], ["N", 0.0, 0.0, 0.4079], ["N", 0.1667, 0.3333, 0.4079], ["N", 0.3333, 0.6667, 0.4079], ["N", 0.3333, 0.1667, 0.4079], ["N", 0.5, 0.5, 0.4079], ["N", 0.6667, 0.8333, 0.4079], ["N", 0.5, 0.0, 0.4079], ["N", 0.6667, 0.3333, 0.4079], ["N", 0.8333, 0.6667, 0.4079], ["N", 0.8333, 0.1667, 0.4079], ["Ga", 0.0, 0.5, 0.3672], ["Ga", 0.1667, 0.8333, 0.3672], ["Ga", 0.0, 0.0, 0.3672], ["Ga", 0.1667, 0.3333, 0.3672], ["Ga", 0.3333, 0.6667, 0.3672], ["Ga", 0.3333, 0.1667, 0.3672], ["Ga", 0.5, 0.5, 0.3672], ["Ga", 0.6667, 0.8333, 0.3672], ["Ga", 0.5, 0.0, 0.3672], ["Ga", 0.6667, 0.3333, 0.3672], ["Ga", 0.8333, 0.6667, 0.3672], ["Ga", 0.8333, 0.1667, 0.3672], ["N", 0.1667, 0.6667, 0.3539], ["N", 0.3333, 1.0, 0.3539], ["N", 0.1667, 0.1667, 0.3539], ["N", 0.3333, 0.5, 0.3539], ["N", 0.5, 0.8333, 0.3539], ["N", 0.5, 0.3333, 0.3539], ["N", 0.6667, 0.6667, 0.3539], ["N", 0.8333, 1.0, 0.3539], ["N", 0.6667, 0.1667, 0.3539], ["N", 0.8333, 0.5, 0.3539], ["N", 0.0, 0.8333, 0.3539], ["N", 1.0, 0.3333, 0.3539], ["H", 0.3333, 1.0, 0.3327], ["H", 0.1667, 0.1667, 0.3327], ["H", 0.3333, 0.5, 0.3327], ["H", 0.5, 0.8333, 0.3327], ["H", 0.6667, 0.6667, 0.3327], ["H", 0.6667, 0.1667, 0.3327], ["H", 0.8333, 0.5, 0.3327], ["H", 0.0, 0.8333, 0.3327], ["H", 1.0, 0.3333, 0.3327], ["Ga", 0.0013, 0.5155, 0.9985], ["Ga", 0.1451, 0.8068, 0.9955], ["Ga", 0.9939, 0.0088, 0.9993], ["Ga", 0.1665, 0.3371, 0.9998], ["Ga", 0.3334, 0.6665, 0.0016], ["Ga", 0.3292, 0.1655, 0.9996], ["Ga", 0.5074, 0.5045, 0.0042], ["Ga", 0.6739, 0.8341, 0.0009], ["Ga", 0.4962, 0.0033, 0.9999], ["Ga", 0.6667, 0.3325, 0.9937], ["Ga", 0.8279, 0.6619, 0.0028], ["Ga", 0.836, 0.1666, 0.0052], ["N", 0.1726, 0.667, 0.0158], ["N", 0.3196, 0.9918, 0.0105], ["N", 0.1668, 0.1684, 0.0132], ["N", 0.3366, 0.4989, 0.0138], ["N", 0.5045, 0.8384, 0.0117], ["N", 0.5006, 0.3303, 0.0109], ["N", 0.6645, 0.6699, 0.0172], ["N", 0.8298, 0.0008, 0.0164], ["N", 0.67, 0.1723, 0.0128], ["N", 0.8262, 0.4942, 0.0137], ["N", 0.9949, 0.8377, 0.0113], ["N", 0.0004, 0.3412, 0.0118], ["Ga", 0.1672, 0.6673, 0.0547], ["Ga", 0.3295, 0.9973, 0.0526], ["Ga", 0.1667, 0.1664, 0.0538], ["Ga", 0.3333, 0.5001, 0.0544], ["Ga", 0.5011, 0.8343, 0.0533], ["Ga", 0.5012, 0.332, 0.0534], ["Ga", 0.667, 0.6679, 0.0562], ["Ga", 0.8328, 0.999, 0.0557], ["Ga", 0.6668, 0.1685, 0.0538], ["Ga", 0.832, 0.498, 0.0536], ["Ga", 0.0005, 0.8347, 0.0529], ["Ga", 0.0012, 0.3365, 0.0537], ["N", 0.0, 0.5, 0.0673], ["N", 0.1667, 0.8333, 0.0673], ["N", 0.0, 0.0, 0.0673], ["N", 0.1667, 0.3333, 0.0673], ["N", 0.3333, 0.6667, 0.0673], ["N", 0.3333, 0.1667, 0.0673], ["N", 0.5, 0.5, 0.0673], ["N", 0.6667, 0.8333, 0.0673], ["N", 0.5, 0.0, 0.0673], ["N", 0.6667, 0.3333, 0.0673], ["N", 0.8333, 0.6667, 0.0673], ["N", 0.8333, 0.1667, 0.0673], ["Ga", 0.0, 0.5, 0.108], ["Ga", 0.1667, 0.8333, 0.108], ["Ga", 0.0, 0.0, 0.108], ["Ga", 0.1667, 0.3333, 0.108], ["Ga", 0.3333, 0.6667, 0.108], ["Ga", 0.3333, 0.1667, 0.108], ["Ga", 0.5, 0.5, 0.108], ["Ga", 0.6667, 0.8333, 0.108], ["Ga", 0.5, 0.0, 0.108], ["Ga", 0.6667, 0.3333, 0.108], ["Ga", 0.8333, 0.6667, 0.108], ["Ga", 0.8333, 0.1667, 0.108], ["N", 0.1667, 0.6667, 0.1213], ["N", 0.3333, 1.0, 0.1213], ["N", 0.1667, 0.1667, 0.1213], ["N", 0.3333, 0.5, 0.1213], ["N", 0.5, 0.8333, 0.1213], ["N", 0.5, 0.3333, 0.1213], ["N", 0.6667, 0.6667, 0.1213], ["N", 0.8333, 1.0, 0.1213], ["N", 0.6667, 0.1667, 0.1213], ["N", 0.8333, 0.5, 0.1213], ["N", 0.0, 0.8333, 0.1213], ["N", 1.0, 0.3333, 0.1213], ["Ga", 0.1667, 0.6667, 0.1619], ["Ga", 0.3333, 1.0, 0.1619], ["Ga", 0.1667, 0.1667, 0.1619], ["Ga", 0.3333, 0.5, 0.1619], ["Ga", 0.5, 0.8333, 0.1619], ["Ga", 0.5, 0.3333, 0.1619], ["Ga", 0.6667, 0.6667, 0.1619], ["Ga", 0.8333, 1.0, 0.1619], ["Ga", 0.6667, 0.1667, 0.1619], ["Ga", 0.8333, 0.5, 0.1619], ["Ga", 0.0, 0.8333, 0.1619], ["Ga", 1.0, 0.3333, 0.1619], ["N", 0.0, 0.5, 0.1752], ["N", 0.1667, 0.8333, 0.1752], ["N", 0.0, 0.0, 0.1752], ["N", 0.1667, 0.3333, 0.1752], ["N", 0.3333, 0.6667, 0.1752], ["N", 0.3333, 0.1667, 0.1752], ["N", 0.5, 0.5, 0.1752], ["N", 0.6667, 0.8333, 0.1752], ["N", 0.5, 0.0, 0.1752], ["N", 0.6667, 0.3333, 0.1752], ["N", 0.8333, 0.6667, 0.1752], ["N", 0.8333, 0.1667, 0.1752], ["Ga", 0.0, 0.5, 0.2159], ["Ga", 0.1667, 0.8333, 0.2159], ["Ga", 0.0, 0.0, 0.2159], ["Ga", 0.1667, 0.3333, 0.2159], ["Ga", 0.3333, 0.6667, 0.2159], ["Ga", 0.3333, 0.1667, 0.2159], ["Ga", 0.5, 0.5, 0.2159], ["Ga", 0.6667, 0.8333, 0.2159], ["Ga", 0.5, 0.0, 0.2159], ["Ga", 0.6667, 0.3333, 0.2159], ["Ga", 0.8333, 0.6667, 0.2159], ["Ga", 0.8333, 0.1667, 0.2159], ["N", 0.1667, 0.6667, 0.2292], ["N", 0.3333, 1.0, 0.2292], ["N", 0.1667, 0.1667, 0.2292], ["N", 0.3333, 0.5, 0.2292], ["N", 0.5, 0.8333, 0.2292], ["N", 0.5, 0.3333, 0.2292], ["N", 0.6667, 0.6667, 0.2292], ["N", 0.8333, 1.0, 0.2292], ["N", 0.6667, 0.1667, 0.2292], ["N", 0.8333, 0.5, 0.2292], ["N", 0.0, 0.8333, 0.2292], ["N", 1.0, 0.3333, 0.2292], ["H", 0.3333, 1.0, 0.2504], ["H", 0.1667, 0.1667, 0.2504], ["H", 0.3333, 0.5, 0.2504], ["H", 0.5, 0.8333, 0.2504], ["H", 0.6667, 0.6667, 0.2504], ["H", 0.6667, 0.1667, 0.2504], ["H", 0.8333, 0.5, 0.2504], ["H", 0.0, 0.8333, 0.2504], ["H", 1.0, 0.3333, 0.2504], ["N", 0.1299, 0.0347, 0.7077], ["O", 0.3903, 0.8646, 0.8499], ["O", 0.4648, 0.5389, 0.8041], ["B", 0.113, 0.4471, 0.636], ["N", 0.165, 0.54, 0.6587], ["B", 0.5821, 0.0135, 0.6333], ["O", 0.5888, 0.6716, 0.8448], ["N", 0.8388, 0.4794, 0.6615], ["O", 0.0333, 0.3937, 0.8939], ["B", 0.673, 0.6411, 0.8997], ["B", 0.2921, 0.3325, 0.762], ["O", 0.7882, 0.4393, 0.7115], ["N", 0.0261, 0.646, 0.9702], ["B", 0.4478, 0.2693, 0.7352], ["O", 0.4447, 0.9325, 0.7485], ["B", 0.2079, 0.9147, 0.9211], ["O", 0.543, 0.9362, 0.9399], ["N", 0.4754, 0.5187, 0.6206], ["O", 0.8137, 0.9548, 0.9226], ["B", 0.2742, 0.5355, 0.8515], ["N", 0.4999, 0.3704, 0.7115], ["O", 0.4629, 0.7042, 0.9244], ["O", 0.9624, 0.6436, 0.6112], ["B", 0.7156, 0.4897, 0.6566], ["N", 0.6567, 0.1884, 0.7], ["N", 0.1659, 0.32, 0.9608], ["N", 0.3412, 0.2033, 0.6759], ["O", 0.5213, 0.0994, 0.9673], ["B", 0.806, 0.7475, 0.6375], ["B", 0.2244, 0.9353, 0.8076], ["B", 0.4913, 0.1304, 0.8057], ["B", 0.4809, 0.8378, 0.9195], ["N", 0.9035, 0.1215, 0.8809], ["B", 0.6938, 0.7864, 0.8583], ["N", 0.468, 0.1033, 0.8732], ["B", 0.8997, 0.2642, 0.7572], ["B", 0.1196, 0.5127, 0.6877], ["N", 0.1077, 0.8703, 0.9007], ["N", 0.4389, 0.2732, 0.9051], ["N", 0.5584, 0.142, 0.7791], ["O", 0.1861, 0.8288, 0.6246], ["N", 0.4671, 0.1513, 0.733], ["B", 0.9043, 0.3736, 0.8075], ["N", 0.2021, 0.4128, 0.6204], ["O", 0.4377, 0.9543, 0.624], ["B", 0.7414, 0.5281, 0.7737], ["B", 0.5217, 0.5052, 0.7126], ["O", 0.3596, 0.6597, 0.6234], ["N", 0.725, 0.6303, 0.9279], ["N", 0.7027, 0.7718, 0.6234], ["N", 0.7575, 0.8648, 0.7553], ["B", 0.0404, 0.9415, 0.7241], ["B", 0.9961, 0.2562, 0.8955], ["N", 0.9205, 0.2843, 0.7898], ["B", 0.904, 0.0681, 0.9077], ["B", 0.8543, 0.0686, 0.8534], ["O", 0.4108, 0.4968, 0.9501], ["B", 0.0231, 0.7893, 0.8311], ["B", 0.4678, 0.3127, 0.6838], ["B", 0.8375, 0.9548, 0.9503], ["O", 0.6121, 0.0413, 0.6602], ["N", 0.3871, 0.2043, 0.6241], ["N", 0.7656, 0.6429, 0.7624], ["B", 0.6743, 0.2732, 0.77], ["O", 0.231, 0.3511, 0.7391], ["N", 0.7642, 0.9224, 0.844], ["O", 0.1814, 0.4628, 0.7047], ["O", 0.6471, 0.3321, 0.6181], ["B", 0.366, 0.1979, 0.9297], ["O", 0.5018, 0.7588, 0.7571], ["B", 0.4808, 0.0659, 0.755], ["B", 0.6236, 0.7929, 0.7704], ["O", 0.4118, 0.9913, 0.6948], ["B", 0.7056, 0.5167, 0.9473], ["B", 0.8864, 0.1626, 0.8064], ["N", 0.9601, 0.7539, 0.8557], ["O", 0.0192, 0.5389, 0.6977], ["O", 0.0186, 0.3676, 0.7415], ["B", 0.8244, 0.011, 0.7652], ["B", 0.3701, 0.7694, 0.8708], ["B", 0.7421, 0.3044, 0.7208], ["B", 0.3487, 0.5228, 0.6235], ["N", 0.8227, 0.0257, 0.7952], ["N", 0.7669, 0.2767, 0.7482], ["O", 0.2557, 0.3483, 0.7882], ["B", 0.0341, 0.8133, 0.8786], ["N", 0.7437, 0.8261, 0.9648], ["B", 0.3045, 0.3612, 0.9533], ["B", 0.5279, 0.2961, 0.6322], ["B", 0.1979, 0.0893, 0.6833], ["N", 0.5391, 0.627, 0.7096], ["N", 0.0187, 0.1918, 0.9202], ["B", 0.3944, 0.6181, 0.9461], ["B", 0.7423, 0.3222, 0.9331], ["O", 0.8753, 0.1247, 0.749], ["B", 0.7421, 0.9095, 0.8135], ["B", 0.5765, 0.0722, 0.9446], ["B", 0.3152, 0.6605, 0.6563], ["O", 0.6921, 0.5859, 0.9719], ["B", 0.7196, 0.7013, 0.9524], ["O", 0.5614, 0.521, 0.8912], ["O", 0.5679, 0.3623, 0.6601], ["B", 0.5579, 0.6615, 0.8167], ["O", 0.3408, 0.2502, 0.9544], ["B", 0.296, 0.1592, 0.6475], ["N", 0.1556, 0.054, 0.6538], ["N", 0.6343, 0.7836, 0.8005], ["B", 0.7093, 0.3587, 0.8149], ["O", 0.3212, 0.6477, 0.9642], ["O", 0.9694, 0.4044, 0.6266], ["B", 0.394, 0.8623, 0.6893], ["N", 0.2568, 0.4451, 0.8334], ["O", 0.9022, 0.176, 0.8347], ["N", 0.325, 0.7995, 0.6634], ["O", 0.4191, 0.6429, 0.6697], ["O", 0.5928, 0.3576, 0.8665], ["O", 0.9934, 0.038, 0.6186], ["N", 0.0905, 0.8304, 0.8072], ["B", 0.0341, 0.9764, 0.6377], ["N", 0.9533, 0.0706, 0.9648], ["B", 0.606, 0.6262, 0.6318], ["B", 0.8847, 0.4923, 0.6909], ["O", 0.7241, 0.7633, 0.8853], ["B", 0.5324, 0.3875, 0.8881], ["N", 0.695, 0.3976, 0.7851], ["O", 0.295, 0.6281, 0.8707], ["B", 0.5491, 0.2281, 0.8547], ["B", 0.4649, 0.6842, 0.6967], ["N", 0.4375, 0.8643, 0.8936], ["B", 0.465, 0.8283, 0.7382], ["B", 0.8226, 0.7814, 0.7532], ["N", 0.3508, 0.0369, 0.8094], ["N", 0.586, 0.2328, 0.8264], ["O", 0.3899, 0.2915, 0.7581], ["O", 0.1968, 0.8257, 0.943], ["N", 0.33, 0.0576, 0.9216], ["N", 0.8489, 0.4237, 0.8247], ["N", 0.4387, 0.7908, 0.7088], ["B", 0.0489, 0.1967, 0.9488], ["B", 0.7013, 0.1631, 0.6743], ["N", 0.9583, 0.8211, 0.6391], ["O", 0.0862, 0.5933, 0.9224], ["N", 0.7091, 0.6066, 0.6483], ["B", 0.1381, 0.3912, 0.7303], ["B", 0.0314, 0.7548, 0.6287], ["B", 0.412, 0.1342, 0.8971], ["B", 0.9921, 0.4664, 0.9112], ["B", 0.4415, 0.9624, 0.8718], ["B", 0.3137, 0.8642, 0.6392], ["O", 0.6836, 0.1794, 0.9298], ["O", 0.9592, 0.8462, 0.741], ["O", 0.8249, 0.2514, 0.6602], ["O", 0.8519, 0.4067, 0.9166], ["B", 0.0964, 0.681, 0.9441], ["N", 0.6965, 0.3877, 0.9535], ["B", 0.5102, 0.1061, 0.7083], ["B", 0.3262, 0.442, 0.8089], ["B", 0.8715, 0.3796, 0.6487], ["O", 0.6686, 0.0416, 0.6116]]}, "definitions": "The barrier for holes is the channel's valence edge less the insulator's, and that for electrons is the insulator's conduction edge less the channel's. By our own rule, the glass's valence edge passes over one filled level for every 20 anions, which in oxides usually puts it 0.2 to 0.7 eV under the highest, and with nitrogen can put it further. Its conduction edge passes over up to as many empty levels that are spread over fewer than ten atoms.", "notes_on_the_results": {"why_null": "Most of this design's stacks have no gap, so charge can cross their interfaces and pin the line-up. The mean barriers are left null, as are those of each stack with no gap."}, "run_times": ["r²SCAN and HSE06 on the channel's crystal (4 atoms): 11 s on 16 vCPUs (Intel Xeon).", "melt, quench and vibrations of the glass with PET-MAD, 6 runs (143 atoms): 3,389 to 4,560 s each on 4 vCPUs (AMD EPYC).", "r²SCAN relaxation of the glass in the DFT code, 6 runs (143 atoms): 222 to 706 s each on 16 vCPUs (AMD EPYC).", "levels of the glass in the DFT code, once with HSE06 and twice with dielectric-dependent PBE0, 6 runs (143 atoms): 237 to 457 s each on 16 vCPUs (AMD EPYC, Intel Xeon).", "melt and quench of the insulator on the channel with PET-MAD, 10 runs (327 atoms): 927 to 4,980 s each on 16 vCPUs (AMD EPYC, Intel Xeon).", "r²SCAN relaxation of the stack in the DFT code, 10 runs (417 atoms): 541 to 2,283 s each on 16 vCPUs (AMD EPYC, Intel Xeon)."]}